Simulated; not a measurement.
{"formula": "CdP2O6", "space_group": "C2/c", "property": "relaxed structure and formation energy", "method": {"name": "r²SCAN", "program": "dft", "known_error": "On oxides and halides in our tests, it missed measured formation enthalpies by 0.07 eV per atom and volumes by 1% on average. Its competing phases and elements may have used one too. Put on one zero, their energies agreed within 0.13 meV per atom in nine of ten, but about one magnetic run in fifty ended in another state."}, "notes": ["A learned potential took the relaxation's first steps, and DFT finished it. No distortion of lower symmetry was looked for, except any that an order of spins or orbitals brings, so the crystal may be unstable against one.", "The hull is built from a list of measured and predicted phases of these elements, in the same method. Most of those were relaxed by a learned potential and then loosely by DFT, which in a few left the potential's cell as it was.", "A label such as Cd1 counts that element's sites, in the structure's order.", "The formation energy is relative to hcp Cd, black P (measured enthalpies usually start from red P or else from white P, which lies higher) and O₂ molecules.", "A real form can lie above another if it is made at high pressure or temperature. DFT can also misrank two forms, as r²SCAN puts rutile above anatase, and hcp Co above bcc.", "The gap in r²SCAN is typically 20 to 30% too narrow, by our tests."], "values": {"formation_energy_eV_per_atom": -2.169, "energy_above_hull_meV_per_atom": 7, "cohesive_energy_eV_per_atom": 4.93, "band_gap_eV": 4.93, "gap_is_direct": true, "least_direct_gap_eV": 4.93, "density_g_per_cm3": 3.66, "volume_Å3_per_atom": 13.63, "magnetic_order": "none", "dimensions_of_bonding": 3, "is_polar": false, "nearest_neighbours_Å": {"P–O": 1.47, "Cd–O": 2.2}, "neighbours": {"Cd1": "6 O (2 at 2.21, 2 at 2.27 and 2 at 2.30 Å) [CdO₆ octahedron, angles 85 to 95°]", "Cd2": "6 O (2 at 2.20, 2 at 2.31 and 2 at 2.38 Å) [CdO₆ octahedron, angles 82 to 99°]", "P1 and P2": "4 O at 1.47 to 1.60 Å", "O1 and O5": "1 P at 1.51 Å and 2 Cd at 2.27 to 2.38 Å", "O2 and O6": "1 P at 1.47 Å and 1 Cd at 2.20 to 2.21 Å (P–O–Cd 147 to 166°)", "O3 and O4": "2 P at 1.60 Å (135 to 141° apart)"}, "shortest_distances_of_other_pairs_Å": {"Cd–Cd": 3.45}, "lowest_mixture_of_other_formulas": [{"formula": "Cd2P6O17", "space_group": "P2_1/c", "share_of_atoms": 0.694, "formation_energy_eV_per_atom": -2.164, "structure_is_from": "the Materials Project"}, {"formula": "Cd2P2O7", "space_group": "P-1", "share_of_atoms": 0.306, "formation_energy_eV_per_atom": -2.128, "structure_is_from": "the Materials Project"}], "energy_above_that_mixture_meV_per_atom": -16}, "measured": ["Measured at an unlisted temperature: a = 12.334 Å, b = 8.637 Å, c = 10.404 Å and β = 119.40° (Weil, Acta Crystallographica E, 2010; COD 2227817). The relaxed volume is 1.7% larger. In the measured cell, the relaxed fractional coordinates put every atom within 0.11 Å of its measured place.", "Measured on Cd(PO3)2 (orthorhombic, P212121): density 3.88 g/cm³ (X-ray diffraction).", "Measured: volume 13.41 Å³/atom (296 K, diffraction)."], "structure": {"cell": {"a": 12.498, "b": 8.648, "c": 10.473, "beta": 119.87}, "sites": [["Cd", "4c", 0.25, 0.25, 0], ["Cd", "4e", 0, 0.5356, 0.25], ["P", "8f", 0.0074, 0.2304, 0.4778], ["P", "8f", 0.1892, 0, 0.6899], ["O", "8f", 0.0415, 0.2584, 0.9184], ["O", "8f", 0.0489, 0.3633, 0.4257], ["O", "8f", 0.0931, 0.1361, 0.163], ["O", "8f", 0.1175, 0.1077, 0.5483], ["O", "8f", 0.2064, 0.4308, 0.8239], ["O", "8f", 0.219, 0.079, 0.8277]], "relaxed_in": "r²SCAN", "before_relaxation": {"source": "a measured one from the Crystallography Open Database", "space_group": "C2/c", "cell": {"a": 12.334, "b": 8.637, "c": 10.404, "beta": 119.4}, "sites": [["Cd", "4c", 0.25, 0.25, 0], ["Cd", "4e", 0, 0.5361, 0.25], ["P", "8f", 0.0106, 0.2298, 0.4791], ["P", "8f", 0.1888, 0.0007, 0.6916], ["O", "8f", 0.0415, 0.2588, 0.9191], ["O", "8f", 0.0486, 0.3619, 0.4224], ["O", "8f", 0.086, 0.1283, 0.1579], ["O", "8f", 0.125, 0.1148, 0.555], ["O", "8f", 0.2069, 0.4268, 0.8216], ["O", "8f", 0.2181, 0.0745, 0.8313]]}}, "notes_on_the_results": {"notes": ["Its formula gives only the ratio of its atoms. Judged by their distances, some form P4O12 groups.", "Through its 6 O, each Cd shares edges with 2 Cd, and corners with 6 P. Through its 4 O, each P shares corners with 3 Cd and 2 P (P–O–P 135 to 141°).", "The crystal lies 7 meV per atom above another structure of this formula, one from the Materials Project in space group Pbca. That structure has a formation energy of −2.176 eV per atom and 12.9 Å³ per atom, and is listed with 72 atoms in its primitive cell. On its own mesh of k-points, that structure's gap is 4.8 eV in r²SCAN. The Materials Project or the COD lists a sample in that space group.", "The relaxed crystal is itself among the listed phases, one from the Materials Project, and the Materials Project or the COD lists a sample in its space group.", "No moments survive from a start with parallel spins.", "The band gap is direct, at Γ."]}, "run_times": {"relaxation_and_ground_state": ["The learned potential PET-MAD, first guess at the structure, which DFT may not use (36 atoms): 14 s on 4 vCPUs (Intel Xeon).", "r²SCAN single point, 2 runs (36 atoms): 14 s (18 k-points, spin-polarised) and 18 s (84 k-points) on 16 vCPUs (AMD EPYC).", "r²SCAN relaxation (36 atoms, 18 k-points, 6 steps): 16 s on 16 vCPUs (AMD EPYC).", "r²SCAN single point with band energies, 2 runs (36 atoms, 18 k-points): 14 s (bands at 15 k-points) and 21 s (bands at 65 k-points) on 16 vCPUs.", "Together these used 23 vCPU-minutes."]}}